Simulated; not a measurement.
{"formula": "PbEu2SnTe4", "space_group": "P4/mmm", "property": "Bader charges", "method": {"name": "r²SCAN+rVV10, with Bader's analysis of the density", "program": "our DFT code", "known_error": "In our tests on over 100 crystals, our DFT code's and VASP's mean charges of an element differed by 0.01 e in the median, and by about 0.3 e at most, in perchlorates, where our DFT code's match a calculation with all the electrons."}, "notes": ["Sites are numbered by element in the order of the structure's list, and are given only where an element's atoms differ by 0.05 e or more.", "A Bader charge is not an oxidation state: in a salt it's usually smaller, and in an alloy it also counts how the atoms share the space.", "Our own script averages the atoms' charges, and gives any maximum of the density on a bond between two like atoms of a non-metal or metalloid to those atoms.", "The values leave out spin–orbit coupling.", "The remaining notes are on the crystal's structure and ground state.", "r²SCAN can make the volume of a compound of divalent Eu 5% too small.", "r²SCAN puts europium's filled 4f states too high, so the real gap may be much wider than r²SCAN's.", "With spin–orbit coupling a gap in r²SCAN+rVV10 is usually too narrow, so it needn't be nearer the real one than the gap without.", "r²SCAN+rVV10 can choose the wrong magnetic order, or give one to a crystal that really has none."], "structure": {"cell": {"a": 4.58, "c": 12.985}, "sites": [["Pb", "1a", 0, 0, 0], ["Eu", "2h", 0.5, 0.5, 0.2504], ["Sn", "1b", 0, 0, 0.5], ["Te", "1c", 0.5, 0.5, 0], ["Te", "1d", 0.5, 0.5, 0.5], ["Te", "2g", 0, 0, 0.253]], "relaxed_in": "r²SCAN+rVV10", "starting_structure": "a calculated one, made by putting other elements into a structure from the Materials Project or the Crystallography Open Database and relaxing it with the learned potential PET-OMat"}, "values": {"mean_charges_e": {"Pb": 0.74, "Eu": 1.42, "Sn": 0.7, "Te": -1.07}, "charges_of_unlike_sites_e": {"Te1": -0.98, "Te2": -0.94, "Te3": -1.18}, "mean_basin_volumes_Å3": {"Pb": 27.8, "Eu": 21.9, "Sn": 27.0, "Te": 43.5}}, "ground_state": {"method": "r²SCAN+rVV10", "program": "our DFT code", "energy_above_hull_meV_per_atom": 12, "magnetic_order": "antiferromagnetic"}, "run_times": {"this_property": ["Our DFT code, r²SCAN+rVV10 single point with Bader charges (16 atoms, 192 k-points, spin-polarised): 2.1 min on 16 vCPUs (Intel Xeon)."]}}